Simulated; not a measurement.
{"formula": "Cd2As2O7", "space_group": "C2/m", "property": "phonon spectrum", "method": {"name": "harmonic phonons by finite displacements in r²SCAN", "program": "Our DFT code for the forces and phonopy 4.13 for the interpolation, with our own scripts for the force constants and sums", "known_error": "In our tests of r²SCAN, 11 of 136 crystals with a measured structure had an imaginary mode, and in 7 crystals whose lowest mode was at 20i to 73i cm⁻¹, VASP's lay within 9 cm⁻¹ of it."}, "notes": ["The force constants are from frozen waves at 6 distinct wavevectors, on a superlattice that is at least 9 Å across.", "The LO–TO splitting is from Born charges and ε∞ found by perturbation theory in our DFT code with r²SCAN.", "The optical frequencies at Γ are without the shift of the longitudinal modes.", "The zone's boundary is listed only where a wave doubles the cell.", "The dispersion's lines are in the reciprocal axes of the conventional cell, and run from Γ up to the wave that doubles the primitive cell. A point with * is interpolated, which is least sure for the lowest branches, and can make a real mode imaginary. At ζ = 0 the longitudinal modes have their shift for that direction. On a superlattice under 10 Å across, a low mode with * can be off by half or more, as one was in our test of HfVGe.", "A negative frequency is an imaginary one.", "Wavevectors q are in the reciprocal axes of the conventional cell. After ≡ comes the shortest equivalent one.", "The remaining notes are on the crystal's structure and ground state.", "A real form can lie above another if it is made at high pressure or temperature. DFT can also misrank two forms, as r²SCAN puts rutile above anatase, and hcp Co above bcc.", "The gap in r²SCAN is typically 20 to 30% too narrow, by our tests."], "caution": "Some of these results are doubtful; see the notes after them.", "structure": {"cell": {"a": 7, "b": 9.067, "c": 4.871, "beta": 101.73}, "sites": [["Cd", "4g", 0, 0.3039, 0], ["As", "4i", 0.227, 0, 0.41], ["O", "2c", 0, 0, 0.5], ["O", "4i", 0.3853, 0, 0.7168], ["O", "8j", 0.2355, 0.1544, 0.2236]], "relaxed_in": "r²SCAN", "starting_structure": "a measured one from the Crystallography Open Database"}, "values": {"has_imaginary_modes": true, "most_imaginary_frequency_cm-1": -66, "most_imaginary_at": "q = (1, 0, 1/2) ≡ (0, 1, 1/2)", "highest_frequency_cm-1": 990, "optical_frequencies_at_gamma_cm-1": [-56, -44, 79, 114, 118, 136, 138, 144, 177, 215, 241, 276, 278, 287, 311, 316, 347, 354, 372, 401, 414, 454, 470, 784, 817, 836, 852, 854, 866, 937], "highest_longitudinal_frequency_at_gamma_cm-1": 990, "frequencies_at_zone_boundary_cm-1": {"q = (1, 0, 1/2) ≡ (0, 1, 1/2)": [-66, -62, 53, 83, 86, 91, 99, 112, 128, 131, 136, 207, 210, 246, 257, 262, 281, 313, 332, 360, 362, 377, 403, 409, 435, 481, 787, 821, 842, 864, 868, 884, 942], "q = (0, 0, 1/2)": [-63, -43, 80, 91, 93, 103, 114, 137, 141, 148, 159, 181, 187, 204, 241, 255, 284, 315, 351, 353, 360, 386, 392, 434, 435, 475, 812, 820, 823, 848, 849, 918, 956], "q = (1/2, 1/2, 1/2)": [-63, -45, 71, 75, 93, 95, 107, 126, 135, 150, 154, 191, 196, 224, 242, 253, 301, 314, 336, 361, 371, 375, 420, 430, 436, 464, 792, 819, 824, 866, 867, 900, 950], "q = (1, 0, 0) ≡ (0, 1, 0)": [-54, 12, 70, 82, 105, 106, 114, 118, 143, 145, 172, 174, 183, 215, 249, 274, 285, 323, 327, 338, 359, 374, 400, 403, 461, 494, 808, 814, 832, 847, 868, 905, 944], "q = (1/2, 1/2, 0)": [-51, -31, 47, 84, 87, 100, 114, 126, 127, 144, 158, 177, 183, 241, 253, 260, 315, 320, 331, 334, 351, 383, 408, 444, 456, 484, 792, 827, 855, 858, 861, 876, 967]}, "dispersion_cm-1": {"(ζ, 0, 0)": {"ζ = 0": [-44, -25, 0, 0, 0, 79, 114, 118, 138, 141, 144, 177, 215, 241, 278, 287, 303, 311, 316, 347, 354, 372, 414, 454, 470, 487, 799, 817, 852, 854, 866, 868, 981], "ζ = 1/2*": [-45, -42, 60, 72, 92, 97, 110, 127, 128, 140, 147, 170, 210, 229, 253, 266, 314, 320, 329, 341, 346, 384, 409, 436, 460, 494, 803, 817, 843, 858, 869, 878, 969], "ζ = 1": [-54, 12, 70, 82, 105, 106, 114, 118, 143, 145, 172, 174, 183, 215, 249, 274, 285, 323, 327, 338, 359, 374, 400, 403, 461, 494, 808, 814, 832, 847, 868, 905, 944]}, "(0, ζ, 0)": {"ζ = 0": [-56, 0, 0, 0, 26, 79, 114, 118, 136, 144, 155, 177, 215, 246, 276, 278, 287, 311, 316, 347, 354, 400, 401, 414, 469, 470, 784, 836, 852, 854, 866, 902, 937], "ζ = 1/2*": [-55, -9, 32, 54, 88, 93, 115, 117, 137, 152, 165, 168, 192, 251, 252, 277, 286, 316, 322, 341, 358, 387, 397, 411, 464, 484, 789, 832, 842, 851, 865, 904, 941], "ζ = 1": [-54, 12, 70, 82, 105, 106, 114, 118, 143, 145, 172, 174, 183, 215, 249, 274, 285, 323, 327, 338, 359, 374, 400, 403, 461, 494, 808, 814, 832, 847, 868, 905, 944]}, "(0, 0, ζ)": {"ζ = 0": [-54, -44, 0, 0, 0, 79, 114, 118, 138, 144, 148, 215, 224, 241, 276, 278, 287, 316, 340, 347, 354, 372, 401, 414, 454, 470, 789, 817, 852, 854, 866, 909, 954], "ζ = 1/4*": [-59, -50, 51, 56, 85, 87, 117, 124, 133, 139, 156, 198, 215, 218, 264, 264, 285, 316, 346, 350, 357, 379, 396, 420, 449, 473, 796, 819, 842, 851, 857, 914, 955], "ζ = 1/2": [-63, -43, 80, 91, 93, 103, 114, 137, 141, 148, 159, 181, 187, 204, 241, 255, 284, 315, 351, 353, 360, 386, 392, 434, 435, 475, 812, 820, 823, 848, 849, 918, 956]}}, "density_of_states": {"bin_width_cm-1": 50, "percent_of_modes": [1, 9, 14, 7, 7, 5, 9, 8, 7, 5, 0, 0, 0, 0, 0, 2, 7, 8, 2, 2], "percent_imaginary": 6.0}, "mean_frequency_cm-1": null, "zero_point_energy_meV_per_atom": null, "vibrational_entropy_J_per_K_mol_atoms": null, "isochoric_heat_capacity_J_per_K_mol_atoms": null}, "ground_state": {"method": "r²SCAN", "program": "our DFT code", "energy_above_hull_meV_per_atom": 7, "magnetic_order": "none"}, "notes_on_the_results": {"notes": ["There are imaginary modes at 6 of the 6 wavevectors that were calculated. The lowest calculated mode is 66i cm⁻¹ at q = (1, 0, 1/2) ≡ (0, 1, 1/2). It has 97% of its kinetic energy on O. O moves furthest. So the crystal would distort at 0 K, unless zero-point motion prevents it. Heat can make such a structure stable, which harmonic phonons can't show.", "The sums over the modes don't count as values, since they need every mode to be real. With every imaginary mode, which is 6.0% of all, taken as a real one of the same size, the sums over the zone give a mean frequency of 364 cm⁻¹, a zero-point energy of 67.8 meV per atom, and at 298 K an entropy of 23.6 and a heat capacity of 18.8 J/(K·mol of atoms). The lowest gap in the spectrum runs from 500 to 783 cm⁻¹.", "The remaining notes are on the crystal's structure and ground state.", "The crystal lies 7 meV per atom above another structure of this formula, one built by analogy with a form of Cd₂V₂O₇, in space group P-1."]}, "run_times": {"this_property": ["Our DFT code, r²SCAN single point, 23 runs (11 atoms, 128 k-points): 16 to 21 s each on 4 vCPUs (AMD EPYC), summing to 7.3 min.", "Our DFT code, r²SCAN single point, 67 runs (22 atoms, 64 k-points): 9 to 16 s each on 16 vCPUs (AMD EPYC), summing to 14 min.", "Our DFT code, r²SCAN DFPT permittivity and Born charges with their ground state (11 atoms, 96 k-points, further k-points of its own for the field's response): 75 s on 4 vCPUs (Intel Xeon 6975P-C).", "phonopy, phonon spectrum and thermal properties from given force constants (11 atoms): 4 s on 4 vCPUs (AMD EPYC).", "phonopy, phonon density of states from given force constants (11 atoms): 2 s on 4 vCPUs (AMD EPYC).", "phonopy, phonon dispersion from given force constants (11 atoms): 2 s on 4 vCPUs (AMD EPYC).", "Together these used 4.3 vCPU-hours."]}}